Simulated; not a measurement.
{"material": "VB on Ga₂AsSb(001)", "family": "metallic compounds on III–V and II–VI semiconductors", "design": {"semiconductor": "Ga2AsSb", "face": "(001)", "contact": "VB"}, "name": "VB on Ga₂AsSb(001)", "semiconductor": "Ga2AsSb", "semiconductor_face": "(001)", "contact": "VB", "contact_structure": "relaxed from COD 2107291", "contact_space_group": "Cmcm", "spin": "none, so any magnetic order is left out", "terminating_element": null, "segregated_element": null, "method": "Periodic cells of alternating semiconductor and contact, each with two interfaces and its own orientation of the contact, which takes the strain. The learned potential PET-MAD chose each cell's endings and arrangement. Our DFT code then relaxed all but the semiconductor's middle in r²SCAN (PAW, 480 eV). A barrier joins r²SCAN's Fermi level to the bulk's HSE06 band edges through the electrostatic potential in that middle, with spin–orbit coupling in the valence edge. It and the interface energy are means of the cell's two interfaces. The interface energy is against the bulk semiconductor and the strained contact, whose strain energy is the learned potential's, at the chemical potentials given, which are in the middle of any range that is left free, and against the pure element for any added atoms. That with no reservoir has each cell at the potentials that favour it least, of those that the two crystals allow with the difference between the two mixed elements held as given. A relaxation has settled once its forces are under 0.12 eV/Å and the next step promises under 0.03 eV, or once they are under 0.35 eV/Å and two steps have gained under 0.03 eV.", "check_against_measurements": {"summary": "This method failed its comparison with measurements on such contacts. Against 47 published barriers of cleanly laid contacts on III–V crystals, nearly all pure metals and two on an antimony-covered face, it was 0.30 eV off (root mean square), and 0.19 eV too low on average. The difference between two contacts on one crystal was 0.22 eV off, which is worse than the 0.17 eV of predicting none, though the difference between two semiconductors under one metal did beat that. These compounds, the ordered alloys and interface energies are unchecked. So these values are this method's, and aren't known to be a real contact's.", "properties": {}}, "notes": ["arsenic's chemical potential is against its layers as r²SCAN relaxed them, which lie much further apart than in grey arsenic", "every interface is clean and at 0 K; the search lets the outer 3 to 4 Å of each crystal mix, which for a reactive metal can take up most or all of the contact, as that may be only 11 Å thick", "the search is short and can miss the lowest arrangement, and the barriers have no image lowering or band bending", "the k-mesh is shifted to leave out the zone's centre, so states at a band's very edge aren't sampled; a negative barrier means that the Fermi level lies in the band, and its size is rough", "VASP supplied the band edges' small steps from the k-mesh to the true extrema, and the spin–orbit shift", "the two mixed elements' chemical potentials differ as the energies of formation of GaAs and GaSb do, or as nearly as the contact allows", "Ga₂AsSb is an ordered crystal, which stands for the alloy with equal parts", "a parent compound's calculated gap is 0.2 to 0.4 eV too narrow, so this crystal's is probably narrower than the real alloy's"], "caution": "Some of these results are doubtful; see the notes after them.", "electron_barrier_eV": 0.09, "hole_barrier_eV": 0.32, "hse06_band_gap_eV": 0.41, "interface_energy_J_per_m2": 2.12, "interface_energy_with_no_reservoir_J_per_m2": 2.13, "values_are": "means over the cells", "cells_without_a_result": 0, "barrier_standard_error_eV": 0.13, "barrier_standard_error_is": "from these cells' scatter", "chemical_potentials_against_the_elements_eV": {"Ga": -0.2, "As": -0.63, "Sb": -0.2, "V": -0.92, "B": -0.92}, "cells": [{"contact_face": "(010)", "contact_strains_percent": [-0.2, -2.6], "area_angstrom2": 69.7, "formula": "As16B64Ga32Sb16V64", "electron_barrier_eV": -0.04, "hole_barrier_eV": 0.46, "interface_energy_J_per_m2": 2.02, "rough_electron_barriers_at_the_semiconductors_upper_and_lower_faces_from_the_field_in_its_middle_eV": [-0.1, 0.02], "k_mesh": [4, 4, 1], "largest_force_eV_per_angstrom": 0.044, "relaxation_settled": true, "thickest_mixed_layer_angstrom": 0.0, "contact_atoms": 128, "contact_atoms_over_3.6_angstrom_from_the_semiconductors": 92, "structure_from_the_learned_potential": {"lattice_angstrom": [[8.351, 0.0, 0.0], [0.0, 8.351, 0.0], [-1.968, 2.08, 39.367]], "species": ["V", "V", "V", "V", "V", "V", "V", "V", "B", "B", "B", "B", "B", "B", "B", "B", "B", "B", "B", "B", "B", "B", "B", "B", "V", "V", "V", "V", "V", "V", "V", "V", "Ga", "Ga", "Ga", "Ga", "Sb", "Sb", "Sb", "Sb", "Ga", "Ga", "Ga", "Ga", "As", "As", "As", "As", "Ga", "Ga", "Ga", "Ga", "Sb", "Sb", "Sb", "Sb", "Ga", "Ga", "Ga", "Ga", "As", "As", "As", "As", "Ga", "Ga", "Ga", "Ga", "Sb", "Sb", "Sb", "Sb", "Ga", "Ga", "Ga", "Ga", "As", "As", "As", "As", "Ga", "Ga", "Ga", "Ga", "Sb", "Sb", "Sb", "Sb", "Ga", "Ga", "Ga", "Ga", "As", "As", "As", "As", "V", "V", "V", "V", "V", "V", "V", "V", "B", "B", "B", "B", "B", "B", "B", "B", "B", "B", "B", "B", "B", "B", "B", "B", "V", "V", "V", "V", "V", "V", "V", "V", "V", "V", "V", "V", "V", "V", "V", "V", "B", "B", "B", "B", "B", "B", "B", "B", "B", "B", "B", "B", "B", "B", "B", "B", "V", "V", "V", "V", "V", "V", "V", "V", "V", "V", "V", "V", "V", "V", "V", "V", "B", "B", "B", "B", "B", "B", "B", "B", "B", "B", "B", "B", "B", "B", "B", "B", "V", "V", "V", "V", "V", "V", "V", "V"], "cartesian_positions_angstrom": [[3.016, 7.316, -15.226], [0.926, 1.052, -15.225], [7.191, 3.14, -15.226], [0.926, 5.227, -15.225], [5.102, 5.227, -15.225], [7.191, 7.316, -15.226], [5.102, 1.052, -15.225], [3.016, 3.14, -15.226], [3.016, 1.05, -14.515], [5.104, 7.317, -14.516], [7.191, 5.226, -14.515], [7.191, 1.05, -14.515], [0.928, 3.141, -14.516], [0.928, 7.317, -14.516], [3.016, 5.226, -14.515], [5.104, 3.141, -14.516], [1.973, 2.096, -13.592], [1.973, 6.271, -13.592], [6.148, 2.096, -13.592], [6.148, 6.271, -13.592], [4.06, 0.008, -13.571], [8.236, 4.183, -13.571], [8.236, 0.008, -13.571], [4.06, 4.183, -13.571], [8.237, 6.27, -12.837], [8.237, 2.094, -12.837], [4.061, 6.27, -12.837], [4.061, 2.094, -12.837], [6.148, 0.006, -12.825], [1.972, 4.181, -12.825], [1.972, 0.006, -12.825], [6.148, 4.181, -12.824], [4.048, 4.187, -11.143], [8.224, 0.011, -11.143], [8.224, 4.187, -11.143], [4.048, 0.011, -11.143], [6.128, 6.273, -10.808], [1.952, 6.273, -10.808], [1.952, 2.098, -10.808], [6.128, 2.098, -10.808], [4.206, 4.175, -8.684], [0.03, -0.0, -8.684], [4.206, -0.001, -8.683], [0.03, 4.175, -8.683], [6.284, 8.357, -7.314], [6.284, 4.181, -7.314], [2.108, 0.005, -7.314], [2.109, 4.181, -7.314], [6.263, 6.27, -5.904], [6.263, 2.094, -5.904], [2.087, 6.27, -5.904], [2.087, 2.094, -5.904], [8.351, 6.264, -4.326], [0.0, 2.088, -4.326], [4.176, 6.264, -4.326], [4.176, 2.088, -4.326], [0.0, 0.0, -2.748], [0.0, 4.176, -2.748], [4.176, 0.0, -2.748], [4.176, 4.176, -2.748], [6.264, 8.351, -1.374], [6.264, 4.176, -1.374], [2.088, 0.0, -1.374], [2.088, 4.176, -1.374], [6.264, 6.264, 0.0], [6.264, 2.088, 0.0], [2.088, 6.264, 0.0], [2.088, 2.088, 0.0], [8.351, 6.264, 1.579], [0.0, 2.088, 1.579], [4.176, 6.264, 1.579], [4.176, 2.088, 1.579], [0.0, 0.0, 3.158], [0.0, 4.176, 3.158], [4.176, 0.0, 3.158], [4.176, 4.176, 3.158], [6.264, 8.351, 4.531], [6.264, 4.176, 4.531], [2.088, 0.0, 4.531], [2.088, 4.176, 4.531], [6.261, 6.265, 5.898], [6.262, 2.089, 5.898], [2.086, 6.265, 5.897], [2.086, 2.089, 5.897], [-0.001, 2.083, 7.488], [4.171, 2.083, 7.488], [4.171, 6.258, 7.488], [-0.001, 6.258, 7.488], [4.18, -0.005, 9.049], [0.006, 4.171, 9.048], [0.006, -0.004, 9.049], [4.18, 4.171, 9.05], [2.092, -0.001, 10.518], [2.091, 4.175, 10.518], [6.268, 4.175, 10.518], [6.267, -0.001, 10.518], [4.183, 4.174, 12.036], [0.007, -0.001, 12.036], [4.183, -0.001, 12.036], [0.007, 4.174, 12.036], [6.269, 6.262, 12.064], [6.269, 2.086, 12.064], [2.094, 2.086, 12.064], [2.094, 6.262, 12.064], [4.181, 2.087, 12.735], [4.181, 6.263, 12.735], [0.006, 6.263, 12.735], [0.006, 2.087, 12.735], [6.27, 0.0, 12.846], [2.094, 4.176, 12.846], [6.269, 4.176, 12.846], [2.094, -0.0, 12.846], [3.145, 3.126, 13.733], [7.321, 7.301, 13.733], [7.321, 3.126, 13.734], [3.145, 7.301, 13.734], [5.218, 5.226, 13.734], [5.218, 1.051, 13.734], [1.042, 5.226, 13.734], [1.042, 1.051, 13.734], [1.048, 3.13, 14.444], [5.223, 7.305, 14.444], [5.223, 3.13, 14.444], [7.315, 5.222, 14.445], [1.048, 7.305, 14.444], [7.315, 1.046, 14.445], [3.139, 5.222, 14.445], [3.139, 1.046, 14.445], [5.224, 5.22, 16.088], [3.136, 3.132, 16.088], [5.224, 1.044, 16.088], [3.136, 7.308, 16.088], [1.049, 5.22, 16.088], [7.312, 3.132, 16.088], [1.049, 1.044, 16.088], [7.312, 7.308, 16.088], [3.136, 5.219, 16.78], [1.049, 3.132, 16.779], [3.136, 1.044, 16.78], [1.049, 7.308, 16.779], [7.312, 5.219, 16.78], [5.225, 3.132, 16.779], [7.312, 1.044, 16.78], [5.225, 7.308, 16.779], [4.18, 4.176, 17.779], [2.092, 2.088, 17.78], [4.18, 0.0, 17.779], [2.092, 6.264, 17.78], [0.005, 4.176, 17.779], [6.268, 2.088, 17.78], [0.005, 0.0, 17.779], [6.268, 6.264, 17.78], [2.092, 4.176, 18.472], [0.004, 2.088, 18.471], [2.092, 0.0, 18.472], [0.004, 6.264, 18.471], [6.268, 4.176, 18.472], [4.18, 2.088, 18.471], [6.268, 0.0, 18.472], [4.18, 6.264, 18.471], [4.179, 4.176, 20.114], [2.091, 2.088, 20.115], [4.179, 0.0, 20.114], [2.091, 6.264, 20.115], [0.004, 4.176, 20.114], [6.267, 2.088, 20.115], [0.004, 0.0, 20.114], [6.267, 6.264, 20.115], [2.092, 4.176, 20.806], [0.004, 2.088, 20.806], [2.092, 0.0, 20.806], [0.004, 6.264, 20.806], [6.267, 4.176, 20.806], [4.18, 2.088, 20.806], [6.267, 0.0, 20.806], [4.18, 6.264, 20.806], [3.135, 3.132, 21.806], [1.047, 1.044, 21.806], [3.135, 7.308, 21.806], [1.047, 5.22, 21.806], [7.311, 3.132, 21.806], [5.223, 1.044, 21.806], [7.311, 7.308, 21.806], [5.223, 5.22, 21.806], [1.047, 3.132, 22.498], [7.311, 1.044, 22.498], [1.047, 7.308, 22.498], [7.311, 5.22, 22.498], [5.223, 3.132, 22.498], [3.135, 1.044, 22.498], [5.223, 7.308, 22.498], [3.135, 5.22, 22.498]]}, "structure_relaxed_in_r2scan": {"lattice_angstrom": [[8.351, 0.0, 0.0], [0.0, 8.351, 0.0], [-1.988, 2.08, 39.39]], "species": ["V", "V", "V", "V", "V", "V", "V", "V", "B", "B", "B", "B", "B", "B", "B", "B", "B", "B", "B", "B", "B", "B", "B", "B", "V", "V", "V", "V", "V", "V", "V", "V", "Ga", "Ga", "Ga", "Ga", "Sb", "Sb", "Sb", "Sb", "Ga", "Ga", "Ga", "Ga", "As", "As", "As", "As", "Ga", "Ga", "Ga", "Ga", "Sb", "Sb", "Sb", "Sb", "Ga", "Ga", "Ga", "Ga", "As", "As", "As", "As", "Ga", "Ga", "Ga", "Ga", "Sb", "Sb", "Sb", "Sb", "Ga", "Ga", "Ga", "Ga", "As", "As", "As", "As", "Ga", "Ga", "Ga", "Ga", "Sb", "Sb", "Sb", "Sb", "Ga", "Ga", "Ga", "Ga", "As", "As", "As", "As", "V", "V", "V", "V", "V", "V", "V", "V", "B", "B", "B", "B", "B", "B", "B", "B", "B", "B", "B", "B", "B", "B", "B", "B", "V", "V", "V", "V", "V", "V", "V", "V", "V", "V", "V", "V", "V", "V", "V", "V", "B", "B", "B", "B", "B", "B", "B", "B", "B", "B", "B", "B", "B", "B", "B", "B", "V", "V", "V", "V", "V", "V", "V", "V", "V", "V", "V", "V", "V", "V", "V", "V", "B", "B", "B", "B", "B", "B", "B", "B", "B", "B", "B", "B", "B", "B", "B", "B", "V", "V", "V", "V", "V", "V", "V", "V"], "cartesian_positions_angstrom": [[3.04, 7.317, -15.252], [0.947, 1.049, -15.253], [7.215, 3.141, -15.252], [0.947, 5.225, -15.253], [5.123, 5.225, -15.253], [7.215, 7.317, -15.252], [5.123, 1.049, -15.253], [3.04, 3.141, -15.252], [3.038, 1.051, -14.539], [5.125, 7.315, -14.54], [7.214, 5.226, -14.539], [7.214, 1.051, -14.539], [0.949, 3.139, -14.54], [0.949, 7.315, -14.54], [3.038, 5.226, -14.539], [5.125, 3.139, -14.54], [1.994, 2.095, -13.599], [1.994, 6.271, -13.599], [6.17, 2.095, -13.599], [6.17, 6.271, -13.599], [4.082, 0.007, -13.591], [8.258, 4.183, -13.591], [8.258, 0.007, -13.591], [4.082, 4.183, -13.591], [8.26, 6.272, -12.86], [8.26, 2.096, -12.86], [4.084, 6.272, -12.86], [4.084, 2.096, -12.86], [6.17, 0.006, -12.839], [1.994, 4.182, -12.839], [1.994, 0.006, -12.839], [6.17, 4.182, -12.839], [4.084, 4.184, -11.154], [8.26, 0.008, -11.154], [8.26, 4.184, -11.154], [4.084, 0.008, -11.154], [6.17, 6.271, -10.868], [1.994, 6.271, -10.868], [1.994, 2.095, -10.868], [6.17, 2.095, -10.868], [4.14, 4.178, -8.688], [-0.036, 0.002, -8.688], [4.14, 0.002, -8.688], [-0.036, 4.178, -8.688], [6.234, 8.355, -7.285], [6.234, 4.179, -7.286], [2.058, 0.003, -7.285], [2.058, 4.179, -7.286], [6.259, 6.267, -5.903], [6.259, 2.091, -5.903], [2.083, 6.267, -5.903], [2.083, 2.091, -5.903], [8.351, 6.264, -4.326], [0.0, 2.088, -4.326], [4.176, 6.264, -4.326], [4.176, 2.088, -4.326], [0.0, 0.0, -2.748], [0.0, 4.176, -2.748], [4.176, 0.0, -2.748], [4.176, 4.176, -2.748], [6.264, 8.351, -1.374], [6.264, 4.176, -1.374], [2.088, 0.0, -1.374], [2.088, 4.176, -1.374], [6.264, 6.264, 0.0], [6.264, 2.088, 0.0], [2.088, 6.264, 0.0], [2.088, 2.088, 0.0], [8.351, 6.264, 1.579], [0.0, 2.088, 1.579], [4.176, 6.264, 1.579], [4.176, 2.088, 1.579], [0.0, 0.0, 3.158], [0.0, 4.176, 3.158], [4.176, 0.0, 3.158], [4.176, 4.176, 3.158], [6.264, 8.351, 4.531], [6.264, 4.176, 4.531], [2.088, 0.0, 4.531], [2.088, 4.176, 4.531], [6.263, 6.263, 5.918], [6.263, 2.088, 5.918], [2.088, 6.263, 5.918], [2.088, 2.088, 5.918], [-0.0, 2.084, 7.505], [4.176, 2.085, 7.505], [4.176, 6.26, 7.505], [-0.0, 6.261, 7.505], [4.18, -0.004, 9.065], [0.004, 4.172, 9.065], [0.004, -0.004, 9.066], [4.18, 4.172, 9.066], [2.091, -0.0, 10.508], [2.09, 4.175, 10.508], [6.267, 4.175, 10.509], [6.266, -0.0, 10.509], [4.181, 4.175, 12.047], [0.006, -0.0, 12.047], [4.181, -0.0, 12.048], [0.006, 4.175, 12.048], [6.27, 6.263, 12.048], [6.27, 2.087, 12.048], [2.094, 2.087, 12.048], [2.094, 6.263, 12.048], [4.182, 2.087, 12.738], [4.182, 6.263, 12.738], [0.006, 6.263, 12.738], [0.006, 2.087, 12.738], [6.27, -0.001, 12.845], [2.094, 4.175, 12.845], [6.27, 4.175, 12.845], [2.094, -0.001, 12.845], [3.147, 3.123, 13.727], [7.322, 7.299, 13.727], [7.322, 3.123, 13.727], [3.147, 7.299, 13.727], [5.217, 5.227, 13.727], [5.217, 1.052, 13.727], [1.041, 5.227, 13.727], [1.041, 1.052, 13.727], [1.051, 3.131, 14.444], [5.227, 7.307, 14.444], [5.227, 3.131, 14.444], [7.313, 5.219, 14.444], [1.051, 7.307, 14.444], [7.313, 1.043, 14.444], [3.137, 5.219, 14.444], [3.137, 1.043, 14.444], [5.225, 5.22, 16.095], [3.137, 3.131, 16.095], [5.225, 1.044, 16.095], [3.137, 7.306, 16.095], [1.05, 5.22, 16.095], [7.313, 3.131, 16.095], [1.05, 1.044, 16.095], [7.313, 7.306, 16.095], [3.136, 5.219, 16.782], [1.051, 3.132, 16.782], [3.136, 1.043, 16.782], [1.051, 7.307, 16.782], [7.312, 5.219, 16.782], [5.226, 3.132, 16.782], [7.312, 1.043, 16.782], [5.226, 7.307, 16.782], [4.181, 4.175, 17.779], [2.094, 2.087, 17.781], [4.181, -0.0, 17.779], [2.094, 6.263, 17.781], [0.006, 4.175, 17.779], [6.269, 2.087, 17.781], [0.006, -0.0, 17.779], [6.269, 6.263, 17.781], [2.094, 4.175, 18.476], [0.006, 2.087, 18.472], [2.094, -0.0, 18.476], [0.006, 6.263, 18.472], [6.269, 4.175, 18.476], [4.181, 2.087, 18.472], [6.269, -0.0, 18.476], [4.181, 6.263, 18.472], [4.181, 4.175, 20.112], [2.093, 2.088, 20.114], [4.181, -0.0, 20.112], [2.093, 6.263, 20.114], [0.005, 4.175, 20.112], [6.269, 2.088, 20.114], [0.006, -0.0, 20.112], [6.269, 6.263, 20.114], [2.093, 4.175, 20.805], [0.006, 2.087, 20.805], [2.093, -0.0, 20.805], [0.006, 6.263, 20.805], [6.269, 4.175, 20.805], [4.181, 2.087, 20.805], [6.269, -0.0, 20.805], [4.181, 6.263, 20.805], [3.137, 3.131, 21.802], [1.049, 1.044, 21.802], [3.137, 7.307, 21.802], [1.049, 5.22, 21.802], [7.313, 3.131, 21.802], [5.225, 1.044, 21.802], [7.313, 7.307, 21.802], [5.225, 5.22, 21.802], [1.05, 3.131, 22.496], [7.312, 1.043, 22.496], [1.05, 7.307, 22.496], [7.312, 5.219, 22.496], [5.226, 3.131, 22.496], [3.137, 1.043, 22.496], [5.226, 7.307, 22.496], [3.137, 5.219, 22.496]]}}, {"contact_face": "(010)", "contact_strains_percent": [-0.2, -2.6], "area_angstrom2": 87.2, "formula": "As20B80Ga39Sb21V80", "electron_barrier_eV": 0.23, "hole_barrier_eV": 0.19, "interface_energy_J_per_m2": 2.21, "rough_electron_barriers_at_the_semiconductors_upper_and_lower_faces_from_the_field_in_its_middle_eV": [0.15, 0.3], "depth_of_the_deepest_atom_whose_bonding_differs_from_the_bulks_angstrom": 4.3, "k_mesh": [4, 4, 1], "largest_force_eV_per_angstrom": 0.085, "relaxation_settled": true, "thickest_mixed_layer_angstrom": 0.0, "contact_atoms": 160, "contact_atoms_over_3.6_angstrom_from_the_semiconductors": 112, "structure_from_the_learned_potential": {"lattice_angstrom": [[4.176, 8.351, 0.0], [-8.351, 4.176, 0.0], [-3.041, 2.055, 39.438]], "species": ["V", "V", "V", "V", "V", "V", "V", "V", "V", "V", "B", "B", "B", "B", "B", "B", "B", "B", "B", "B", "B", "B", "B", "B", "B", "B", "B", "B", "B", "B", "V", "V", "V", "V", "V", "V", "V", "V", "V", "V", "Ga", "Ga", "Sb", "Ga", "Sb", "Sb", "Sb", "Sb", "Sb", "Ga", "Ga", "Ga", "Ga", "Ga", "As", "As", "As", "As", "As", "Ga", "Ga", "Ga", "Ga", "Ga", "Sb", "Sb", "Sb", "Sb", "Sb", "Ga", "Ga", "Ga", "Ga", "Ga", "As", "As", "As", "As", "As", "Ga", "Ga", "Ga", "Ga", "Ga", "Sb", "Sb", "Sb", "Sb", "Sb", "Ga", "Ga", "Ga", "Ga", "Ga", "As", "As", "As", "As", "As", "Ga", "Ga", "Ga", "Ga", "Ga", "Sb", "Sb", "Sb", "Sb", "Sb", "Ga", "Ga", "Ga", "Ga", "Ga", "Ga", "As", "As", "As", "As", "As", "V", "V", "V", "V", "V", "V", "V", "V", "V", "V", "B", "B", "B", "B", "B", "B", "B", "B", "B", "B", "B", "B", "B", "B", "B", "B", "B", "B", "B", "B", "V", "V", "V", "V", "V", "V", "V", "V", "V", "V", "V", "V", "V", "V", "V", "V", "V", "V", "V", "V", "B", "B", "B", "B", "B", "B", "B", "B", "B", "B", "B", "B", "B", "B", "B", "B", "B", "B", "B", "B", "V", "V", "V", "V", "V", "V", "V", "V", "V", "V", "V", "V", "V", "V", "V", "V", "V", "V", "V", "V", "B", "B", "B", "B", "B", "B", "B", "B", "B", "B", "B", "B", "B", "B", "B", "B", "B", "B", "B", "B", "V", "V", "V", "V", "V", "V", "V", "V", "V", "V"], "cartesian_positions_angstrom": [[-0.782, 5.707, -15.346], [-1.197, 2.782, -15.343], [-3.722, 6.122, -15.344], [-4.133, 3.201, -15.341], [2.134, 5.29, -15.336], [-3.305, 9.047, -15.335], [-6.64, 6.542, -15.336], [-0.369, 8.631, -15.334], [-7.061, 3.62, -15.331], [2.552, 8.212, -15.33], [-2.447, 4.454, -14.655], [-2.05, 7.373, -14.653], [-2.863, 1.525, -14.632], [-1.634, 10.304, -14.63], [-5.399, 4.869, -14.629], [0.474, 4.036, -14.622], [0.892, 6.963, -14.621], [-4.979, 7.792, -14.621], [-4.56, 10.718, -14.615], [0.045, 1.113, -14.611], [-2.652, 2.992, -13.719], [0.681, 5.499, -13.707], [0.259, 2.575, -13.702], [-4.764, 9.253, -13.697], [-5.191, 6.332, -13.7], [-4.347, 12.182, -13.692], [-1.845, 8.842, -13.692], [-2.247, 5.91, -13.68], [1.096, 8.419, -13.665], [-5.6, 3.411, -13.665], [-3.916, 4.66, -13.01], [-0.598, 7.166, -12.98], [-0.147, 10.099, -12.983], [-3.506, 7.55, -12.961], [-0.986, 4.25, -12.953], [-3.109, 10.518, -12.929], [-6.846, 5.076, -12.898], [-1.414, 1.328, -12.903], [2.338, 6.742, -12.882], [-6.432, 8.012, -12.882], [-1.795, 8.76, -11.414], [-5.575, 3.208, -11.148], [-2.723, 3.188, -11.073], [0.883, 8.538, -11.046], [-4.653, 9.07, -10.983], [0.387, 5.689, -10.972], [-4.381, 12.176, -10.96], [0.352, 2.625, -10.957], [-4.847, 5.981, -10.874], [0.101, 9.012, -8.64], [0.025, 4.239, -8.599], [-4.356, 3.168, -8.661], [-4.201, 11.761, -8.263], [-4.155, 9.287, -8.303], [-6.248, 4.15, -7.295], [2.109, 4.206, -7.273], [2.066, 8.367, -7.224], [-2.183, 4.158, -7.418], [-2.033, 8.378, -7.386], [-2.071, 10.425, -5.902], [-6.254, 6.243, -5.92], [2.051, 6.286, -5.872], [-2.061, 2.133, -5.917], [-2.099, 6.262, -5.98], [-4.176, 2.088, -4.326], [-4.176, 6.264, -4.326], [-4.176, 10.439, -4.326], [0.0, 2.088, -4.326], [0.0, 6.264, -4.326], [-4.176, 4.176, -2.748], [-4.176, 8.351, -2.748], [0.0, 0.0, -2.748], [0.0, 4.176, -2.748], [0.0, 8.351, -2.748], [-6.264, 4.176, -1.374], [2.088, 4.176, -1.374], [2.088, 8.351, -1.374], [-2.088, 4.176, -1.374], [-2.088, 8.351, -1.374], [-2.088, 10.439, 0.0], [-6.264, 6.264, 0.0], [2.088, 6.264, 0.0], [-2.088, 2.088, 0.0], [-2.088, 6.264, 0.0], [-4.176, 2.088, 1.579], [-4.176, 6.264, 1.579], [-4.176, 10.439, 1.579], [0.0, 2.088, 1.579], [0.0, 6.264, 1.579], [-4.176, 4.176, 3.158], [-4.176, 8.351, 3.158], [0.0, 0.0, 3.158], [0.0, 4.176, 3.158], [0.0, 8.351, 3.158], [-6.264, 4.176, 4.531], [2.088, 4.176, 4.531], [2.088, 8.351, 4.531], [-2.088, 4.176, 4.531], [-2.088, 8.351, 4.531], [-2.048, 10.433, 5.941], [-6.315, 6.255, 5.925], [2.056, 6.194, 5.939], [-1.989, 2.142, 5.892], [-2.088, 6.267, 5.934], [-4.189, 6.645, 7.473], [-4.124, 2.68, 7.484], [-4.148, 9.864, 7.508], [0.009, 2.401, 7.562], [-0.052, 6.029, 7.598], [0.29, 8.543, 8.272], [3.93, 8.262, 8.338], [-3.867, 6.29, 10.176], [-4.41, 3.444, 10.201], [-3.979, 9.204, 10.218], [-1.007, 5.863, 10.358], [2.155, 8.209, 10.352], [-1.564, 3.046, 10.451], [-0.941, 8.796, 10.428], [-7.244, 3.68, 10.454], [-6.854, 6.858, 10.515], [-0.287, 1.257, 11.925], [-3.224, 1.654, 11.961], [-5.692, 5.049, 11.982], [-2.397, 7.542, 12.014], [-2.816, 4.654, 12.016], [0.543, 7.144, 12.022], [-4.872, 10.897, 12.02], [0.14, 4.222, 12.03], [-5.256, 7.983, 12.036], [-1.938, 10.46, 12.037], [1.811, 5.467, 12.725], [-4.454, 3.366, 12.736], [-1.546, 2.962, 12.734], [-1.133, 5.884, 12.752], [-6.953, 6.719, 12.747], [-3.604, 9.228, 12.763], [-4.051, 6.307, 12.771], [-7.376, 3.788, 12.784], [2.221, 8.377, 12.792], [-0.701, 8.79, 12.81], [-1.743, 1.495, 13.662], [-7.172, 5.257, 13.667], [-1.333, 4.42, 13.686], [-4.256, 4.835, 13.699], [-0.479, 10.262, 13.7], [1.604, 4.01, 13.698], [2.013, 6.919, 13.704], [-0.917, 7.336, 13.71], [-3.411, 10.683, 13.708], [-3.828, 7.764, 13.721], [-0.076, 2.744, 14.379], [-2.995, 3.16, 14.39], [3.687, 8.184, 14.403], [-5.914, 3.584, 14.402], [0.341, 5.672, 14.404], [-5.508, 6.507, 14.405], [-5.082, 9.436, 14.412], [-2.584, 6.087, 14.415], [0.766, 8.592, 14.417], [-2.16, 9.014, 14.422], [-0.908, 7.342, 16.055], [-0.49, 10.266, 16.05], [-3.412, 10.686, 16.052], [2.015, 6.926, 16.05], [-4.249, 4.837, 16.046], [-7.172, 5.256, 16.041], [-1.743, 1.498, 16.041], [-3.832, 7.761, 16.054], [1.596, 4.002, 16.042], [-1.327, 4.418, 16.041], [-2.161, 9.013, 16.744], [-5.92, 3.585, 16.738], [3.685, 8.179, 16.738], [0.763, 8.595, 16.742], [-5.503, 6.507, 16.738], [-0.074, 2.749, 16.73], [-2.996, 3.166, 16.735], [-5.085, 9.431, 16.741], [0.343, 5.671, 16.738], [-2.58, 6.089, 16.741], [-2.37, 7.551, 17.743], [-1.952, 10.476, 17.742], [-4.875, 10.893, 17.741], [0.554, 7.133, 17.742], [-5.712, 5.046, 17.737], [-0.282, 1.289, 17.735], [-3.203, 1.706, 17.738], [-5.295, 7.969, 17.74], [0.134, 4.21, 17.735], [-2.787, 4.627, 17.737], [-3.623, 9.223, 18.432], [-7.381, 3.795, 18.431], [2.224, 8.388, 18.431], [-0.699, 8.805, 18.432], [-6.965, 6.717, 18.428], [-1.534, 2.958, 18.428], [-4.457, 3.376, 18.43], [1.805, 5.464, 18.43], [-1.117, 5.88, 18.43], [-4.041, 6.299, 18.43], [-2.369, 7.553, 20.073], [-1.952, 10.476, 20.075], [-4.875, 10.894, 20.074], [0.553, 7.135, 20.074], [-5.711, 5.047, 20.073], [-0.283, 1.289, 20.073], [-3.204, 1.707, 20.074], [-5.293, 7.97, 20.073], [0.135, 4.212, 20.072], [-2.787, 4.629, 20.072], [-3.622, 9.223, 20.765], [-7.382, 3.794, 20.766], [2.222, 8.387, 20.766], [-0.699, 8.805, 20.766], [-6.965, 6.717, 20.763], [-1.536, 2.958, 20.764], [-4.457, 3.376, 20.765], [1.804, 5.464, 20.764], [-1.117, 5.882, 20.764], [-4.039, 6.299, 20.762], [-3.83, 7.762, 21.762], [-3.414, 10.684, 21.767], [2.013, 6.926, 21.766], [-0.908, 7.344, 21.765], [-7.173, 5.256, 21.765], [-1.745, 1.497, 21.766], [-0.49, 10.267, 21.766], [1.595, 4.003, 21.763], [-1.327, 4.42, 21.764], [-4.248, 4.838, 21.763], [-5.085, 9.432, 22.453], [3.683, 8.18, 22.458], [0.761, 8.597, 22.46], [-2.159, 9.015, 22.457], [-0.076, 2.751, 22.456], [-2.996, 3.168, 22.459], [-5.917, 3.585, 22.456], [0.342, 5.674, 22.456], [-2.577, 6.092, 22.454], [-5.5, 6.509, 22.45]]}, "structure_relaxed_in_r2scan": {"lattice_angstrom": [[4.176, 8.351, 0.0], [-8.351, 4.176, 0.0], [-3.039, 2.049, 39.429]], "species": ["V", "V", "V", "V", "V", "V", "V", "V", "V", "V", "B", "B", "B", "B", "B", "B", "B", "B", "B", "B", "B", "B", "B", "B", "B", "B", "B", "B", "B", "B", "V", "V", "V", "V", "V", "V", "V", "V", "V", "V", "Ga", "Ga", "Sb", "Ga", "Sb", "Sb", "Sb", "Sb", "Sb", "Ga", "Ga", "Ga", "Ga", "Ga", "As", "As", "As", "As", "As", "Ga", "Ga", "Ga", "Ga", "Ga", "Sb", "Sb", "Sb", "Sb", "Sb", "Ga", "Ga", "Ga", "Ga", "Ga", "As", "As", "As", "As", "As", "Ga", "Ga", "Ga", "Ga", "Ga", "Sb", "Sb", "Sb", "Sb", "Sb", "Ga", "Ga", "Ga", "Ga", "Ga", "As", "As", "As", "As", "As", "Ga", "Ga", "Ga", "Ga", "Ga", "Sb", "Sb", "Sb", "Sb", "Sb", "Ga", "Ga", "Ga", "Ga", "Ga", "Ga", "As", "As", "As", "As", "As", "V", "V", "V", "V", "V", "V", "V", "V", "V", "V", "B", "B", "B", "B", "B", "B", "B", "B", "B", "B", "B", "B", "B", "B", "B", "B", "B", "B", "B", "B", "V", "V", "V", "V", "V", "V", "V", "V", "V", "V", "V", "V", "V", "V", "V", "V", "V", "V", "V", "V", "B", "B", "B", "B", "B", "B", "B", "B", "B", "B", "B", "B", "B", "B", "B", "B", "B", "B", "B", "B", "V", "V", "V", "V", "V", "V", "V", "V", "V", "V", "V", "V", "V", "V", "V", "V", "V", "V", "V", "V", "B", "B", "B", "B", "B", "B", "B", "B", "B", "B", "B", "B", "B", "B", "B", "B", "B", "B", "B", "B", "V", "V", "V", "V", "V", "V", "V", "V", "V", "V"], "cartesian_positions_angstrom": [[-0.789, 5.715, -15.361], [-1.204, 2.783, -15.358], [-3.724, 6.125, -15.357], [-4.133, 3.203, -15.352], [2.131, 5.295, -15.357], [-3.305, 9.049, -15.349], [-6.643, 6.544, -15.35], [-0.372, 8.636, -15.346], [-7.059, 3.622, -15.34], [2.553, 8.216, -15.346], [-2.452, 4.458, -14.66], [-2.054, 7.378, -14.653], [-2.866, 1.528, -14.642], [-1.634, 10.308, -14.634], [-5.396, 4.877, -14.636], [0.46, 4.042, -14.644], [0.888, 6.969, -14.637], [-4.978, 7.797, -14.636], [-4.562, 10.722, -14.635], [0.049, 1.118, -14.624], [-2.648, 2.994, -13.722], [0.677, 5.504, -13.72], [0.252, 2.582, -13.704], [-4.765, 9.26, -13.714], [-5.202, 6.345, -13.696], [-4.345, 12.185, -13.7], [-1.848, 8.844, -13.696], [-2.25, 5.913, -13.683], [1.097, 8.419, -13.675], [-5.601, 3.416, -13.679], [-3.915, 4.681, -12.992], [-0.598, 7.154, -12.983], [-0.141, 10.113, -12.981], [-3.516, 7.536, -12.952], [-0.989, 4.263, -12.948], [-3.117, 10.52, -12.947], [-6.826, 5.091, -12.894], [-1.416, 1.324, -12.925], [2.339, 6.736, -12.891], [-6.449, 8.045, -12.915], [-1.784, 8.754, -11.422], [-5.606, 3.184, -11.123], [-2.742, 3.207, -11.071], [0.858, 8.573, -11.055], [-4.658, 8.999, -11.006], [0.386, 5.727, -10.964], [-4.383, 12.154, -10.976], [0.381, 2.631, -10.979], [-4.815, 5.822, -10.775], [0.147, 9.021, -8.65], [0.041, 4.199, -8.589], [-4.366, 3.206, -8.66], [-4.203, 11.773, -8.249], [-4.186, 9.276, -8.309], [-6.247, 4.145, -7.261], [2.101, 4.195, -7.235], [2.072, 8.38, -7.194], [-2.175, 4.161, -7.415], [-2.03, 8.369, -7.41], [-2.073, 10.402, -5.898], [-6.258, 6.237, -5.899], [2.05, 6.287, -5.856], [-2.055, 2.146, -5.906], [-2.096, 6.265, -5.984], [-4.176, 2.088, -4.326], [-4.176, 6.264, -4.326], [-4.176, 10.439, -4.326], [0.0, 2.088, -4.326], [0.0, 6.264, -4.326], [-4.176, 4.176, -2.748], [-4.176, 8.351, -2.748], [0.0, 0.0, -2.748], [0.0, 4.176, -2.748], [0.0, 8.351, -2.748], [-6.264, 4.176, -1.374], [2.088, 4.176, -1.374], [2.088, 8.351, -1.374], [-2.088, 4.176, -1.374], [-2.088, 8.351, -1.374], [-2.088, 10.439, 0.0], [-6.264, 6.264, 0.0], [2.088, 6.264, 0.0], [-2.088, 2.088, 0.0], [-2.088, 6.264, 0.0], [-4.176, 2.088, 1.579], [-4.176, 6.264, 1.579], [-4.176, 10.439, 1.579], [0.0, 2.088, 1.579], [0.0, 6.264, 1.579], [-4.176, 4.176, 3.158], [-4.176, 8.351, 3.158], [0.0, 0.0, 3.158], [0.0, 4.176, 3.158], [0.0, 8.351, 3.158], [-6.264, 4.176, 4.531], [2.088, 4.176, 4.531], [2.088, 8.351, 4.531], [-2.088, 4.176, 4.531], [-2.088, 8.351, 4.531], [-2.069, 10.43, 5.97], [-6.316, 6.26, 5.916], [2.079, 6.184, 5.978], [-2.0, 2.142, 5.902], [-2.088, 6.275, 5.917], [-4.19, 6.635, 7.474], [-4.131, 2.684, 7.524], [-4.127, 9.758, 7.569], [0.01, 2.341, 7.557], [-0.077, 6.052, 7.602], [0.292, 8.549, 8.31], [3.933, 8.231, 8.376], [-3.897, 6.302, 10.182], [-4.389, 3.483, 10.223], [-3.935, 9.197, 10.267], [-0.968, 5.846, 10.32], [2.162, 8.152, 10.302], [-1.577, 3.046, 10.422], [-0.888, 8.797, 10.469], [-7.218, 3.692, 10.456], [-6.844, 6.907, 10.475], [-0.299, 1.25, 11.899], [-3.203, 1.645, 11.946], [-5.71, 5.069, 11.971], [-2.388, 7.544, 11.989], [-2.797, 4.663, 12.006], [0.561, 7.147, 11.993], [-4.884, 10.904, 11.987], [0.144, 4.23, 12.009], [-5.278, 7.988, 12.02], [-1.944, 10.456, 11.997], [1.81, 5.465, 12.715], [-4.454, 3.372, 12.717], [-1.541, 2.97, 12.717], [-1.129, 5.891, 12.737], [-6.965, 6.722, 12.729], [-3.602, 9.228, 12.739], [-4.052, 6.311, 12.725], [-7.375, 3.787, 12.747], [2.223, 8.38, 12.77], [-0.705, 8.789, 12.775], [-1.74, 1.5, 13.657], [-7.181, 5.256, 13.661], [-1.33, 4.422, 13.676], [-4.257, 4.839, 13.674], [-0.479, 10.264, 13.68], [1.597, 4.009, 13.687], [2.014, 6.919, 13.69], [-0.912, 7.337, 13.695], [-3.412, 10.685, 13.69], [-3.827, 7.764, 13.697], [-0.079, 2.748, 14.368], [-2.995, 3.161, 14.374], [3.686, 8.184, 14.385], [-5.916, 3.588, 14.38], [0.342, 5.671, 14.389], [-5.512, 6.507, 14.385], [-5.082, 9.435, 14.393], [-2.586, 6.087, 14.394], [0.766, 8.596, 14.392], [-2.155, 9.017, 14.4], [-0.908, 7.342, 16.035], [-0.492, 10.266, 16.031], [-3.415, 10.684, 16.032], [2.015, 6.924, 16.033], [-4.25, 4.837, 16.023], [-7.173, 5.256, 16.026], [-1.744, 1.497, 16.027], [-3.832, 7.76, 16.031], [1.595, 4.002, 16.027], [-1.326, 4.419, 16.023], [-2.161, 9.013, 16.725], [-5.92, 3.586, 16.72], [3.685, 8.178, 16.722], [0.762, 8.595, 16.723], [-5.503, 6.508, 16.72], [-0.075, 2.749, 16.716], [-2.997, 3.168, 16.718], [-5.085, 9.43, 16.724], [0.343, 5.671, 16.722], [-2.581, 6.089, 16.722], [-2.371, 7.551, 17.723], [-1.953, 10.476, 17.723], [-4.876, 10.892, 17.724], [0.553, 7.134, 17.723], [-5.71, 5.046, 17.719], [-0.283, 1.289, 17.72], [-3.205, 1.706, 17.72], [-5.294, 7.968, 17.722], [0.134, 4.21, 17.72], [-2.788, 4.628, 17.719], [-3.623, 9.222, 18.416], [-7.381, 3.794, 18.415], [2.224, 8.388, 18.415], [-0.699, 8.804, 18.418], [-6.964, 6.716, 18.413], [-1.536, 2.958, 18.414], [-4.458, 3.376, 18.414], [1.805, 5.464, 18.415], [-1.118, 5.88, 18.415], [-4.041, 6.298, 18.416], [-2.37, 7.552, 20.049], [-1.953, 10.475, 20.052], [-4.876, 10.893, 20.054], [0.553, 7.134, 20.052], [-5.712, 5.045, 20.05], [-0.283, 1.288, 20.051], [-3.204, 1.705, 20.05], [-5.294, 7.969, 20.05], [0.134, 4.21, 20.05], [-2.788, 4.628, 20.049], [-3.623, 9.223, 20.743], [-7.382, 3.793, 20.746], [2.223, 8.387, 20.746], [-0.699, 8.804, 20.745], [-6.965, 6.716, 20.744], [-1.536, 2.957, 20.745], [-4.457, 3.375, 20.743], [1.804, 5.463, 20.744], [-1.118, 5.881, 20.742], [-4.04, 6.299, 20.742], [-3.831, 7.761, 21.742], [-3.414, 10.683, 21.746], [2.012, 6.925, 21.746], [-0.909, 7.343, 21.743], [-7.173, 5.254, 21.744], [-1.744, 1.495, 21.747], [-0.49, 10.266, 21.745], [1.595, 4.001, 21.742], [-1.327, 4.419, 21.744], [-4.248, 4.836, 21.741], [-5.085, 9.43, 22.435], [3.684, 8.178, 22.44], [0.761, 8.596, 22.439], [-2.16, 9.014, 22.436], [-0.075, 2.751, 22.436], [-2.997, 3.166, 22.44], [-5.918, 3.582, 22.437], [0.34, 5.673, 22.435], [-2.578, 6.091, 22.434], [-5.501, 6.506, 22.43]]}}], "notes_on_the_results": {"notes": ["at electron barriers under 0.19 eV the Fermi level is inside r²SCAN's own conduction band, whose electrons may hold the barrier up", "along (001) this ordered alloy is a stack of pure planes, and the search tried only three of each face's four endings, so which parent compound's layer meets the contact, and a surplus of up to a plane, may come from that limit or from only a slight preference"]}, "run_times": ["structure search with the learned potential PET-MAD, 7 runs (119 to 240 atoms): 487 to 1,241 s each on 16 vCPUs (AMD EPYC, Intel Xeon).", "r²SCAN relaxation in our DFT code, 2 runs (192 to 240 atoms): 163 to 465 s each on 16 vCPUs (AMD EPYC).", "r²SCAN single point in our DFT code (192 atoms): 384 s on 60 vCPUs (AMD EPYC).", "r²SCAN single point in our DFT code (240 atoms): 487 s on 60 vCPUs (Intel Xeon)."]}